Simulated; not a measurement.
{"formula": "Ti4C2SbSe", "space_group": "P-6m2", "property": "electric field gradients and quadrupole couplings", "method": {"name": "r²SCAN", "program": "dft", "known_error": "In our tests on 74 crystals, 83 quadrupole couplings of various elements lay typically 10% from the measured ones, and within 25% four times in five, though small ones can be far off."}, "notes": ["The gradients are for atoms at rest. Vzz is the tensor's principal value of largest size. A coupling is the size of eQVzz/h, for the isotope's tabulated quadrupole moment Q (Stone, IAEA, INDC(NDS)-0833, 2021). A site's number counts its element's sites in the structure's order.", "Spin–orbit coupling is left out, which can move the gradients at and beside Sb. In our tests it moved some heavy elements' by next to nothing, and Bi's in Bi₂Se₃ by over half."], "caution": "Some of these results are doubtful; see the notes after them.", "structure": {"cell": {"a": 3.252, "c": 12.382}, "sites": [["Ti", "2g", 0, 0, 0.3525], ["Ti", "2h", "1/3", "2/3", 0.1772], ["C", "2i", "2/3", "1/3", 0.2638], ["Sb", "1a", 0, 0, 0], ["Se", "1d", "1/3", "2/3", 0.5]], "relaxed_in": "r²SCAN", "starting_structure": "a calculated one from the Open Quantum Materials Database"}, "values": {"sites": {"Ti1": {"Vzz_1e21_V_per_m2": 1.01, "asymmetry": 0.0, "isotope": "49Ti", "quadrupole_coupling_size_MHz": 6.06, "highest_NQR_line_MHz": 1.3}, "Ti2": {"Vzz_1e21_V_per_m2": 1.91, "asymmetry": 0.0, "isotope": "49Ti", "quadrupole_coupling_size_MHz": 11.4, "highest_NQR_line_MHz": 2.45}, "C": {"Vzz_1e21_V_per_m2": 0.22, "asymmetry": 0.0}, "Sb": {"Vzz_1e21_V_per_m2": -25.9, "asymmetry": 0.0, "Vzz_axis": "along c", "isotope": "121Sb", "quadrupole_coupling_size_MHz": 340, "highest_NQR_line_MHz": 102}, "Se": {"Vzz_1e21_V_per_m2": 5.18, "asymmetry": 0.0}}}, "ground_state": {"method": "r²SCAN", "program": "dft", "energy_above_hull_meV_per_atom": 7, "magnetic_order": "none"}, "notes_on_the_results": {"notes": ["By Löwdin's projections, Sb's p orbital along the axis of Vzz holds 1.39 electrons, and the two across it 1.12 each on average. These counts move charge from anions to cations, so they compare only between sites with like neighbours, and to about 0.03 electron. In our tests such counts followed large changes of a gradient, but not always those of about 10%.", "At Ti1, Ti2, C and Se, a coarser mesh of k-points may change the gradient by up to a quarter, or by 0.04 × 10²¹ V/m² where it is small."]}, "run_times": {"this_property": ["r²SCAN single point with electric field gradients (8 atoms, 4,375 k-points): 18 s on 16 vCPUs (AMD EPYC).", "r²SCAN single point with electric field gradients (8 atoms, 2,400 k-points): 38 s on 4 vCPUs (AMD EPYC).", "r²SCAN single point (8 atoms, 900 k-points): 23 s on 4 vCPUs (AMD EPYC).", "Together these used 8.9 vCPU-minutes."]}}